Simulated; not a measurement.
{"formula": "La3NiAl3Si2", "space_group": "P-62m", "property": "magnetic ground state among collinear orders", "method": {"name": "r²SCAN", "program": "dft", "known_error": "On metals of V to Ni other than oxides and halides in our tests, it told rightly whether a magnet has a net moment or is an antiferromagnet in 82 of 96, made strong magnets' net moments 14% too large on average, and gave moments to 13 of 22 that have no magnetic order. Its competing phases and elements may have used any of our builds. Put on one zero, their energies agreed within 0.13 meV per atom in nine of ten, but about one magnetic run in fifty ended in another state."}, "notes": ["The moments are spins alone, and a site's is that within a sphere whose radius is about 0.4 of its atom's shortest bond.", "Plain r²SCAN's moments in the antiferromagnetic metals that we tested were about right where the measured ones are large, but 1 to 2 μB too high where those are about 2 μB or less. Plain r²SCAN also gives moments, small or large, to many metals that have no magnetic order."], "caution": "Some of these results are doubtful; see the notes after them.", "structure": {"cell": {"a": 7.18, "c": 4.386}, "sites": [["La", "3f", 0.4038, 0, 0], ["Ni", "1a", 0, 0, 0], ["Al", "3g", 0.7765, 0, 0.5], ["Si", "2d", "1/3", "2/3", 0.5]], "relaxed_in": "r²SCAN", "starting_structure": "a calculated one from the Alexandria database"}, "values": {"magnetic_order": "antiferromagnetic", "kind_of_order_is_decided_in_this_method": false, "net_moment_μB_per_formula_unit": 0.0, "site_moments_μB": {"Ni": [0.23, -0.23]}, "list_of_orders": [{"order": "the ground state's order (spins opposed in 2/3 of the Ni–Ni pairs at 7.18 Å)", "energy_meV_per_magnetic_atom": -2.5}, {"order": "no moments", "energy_meV_per_magnetic_atom": 0}]}, "ground_state": {"method": "r²SCAN", "program": "dft", "energy_above_hull_meV_per_atom": 85}, "notes_on_the_results": {"notes": ["By their coarse meshes of k-points, the list's energies can be several meV off.", "The magnetic order is undecided, since the lowest states are too close to rank with confidence. One of them has a net moment of 0.7 μB per formula unit, and the values are for another. Spins are parallel out to 4.39 Å, and opposed in 2/3 of the Ni–Ni pairs at 7.18 Å and in 2/3 at 8.41 Å. The spins form alternating (100) layers, 6.2 Å apart. Only some starts reach its moments, and DFT often gives such a metal moments that the real one lacks, so this one's may not be real.", "This is the lowest state found from six collinear starts. The list's distances and energies, per Ni, are from rougher runs with fewer k-points, on the structure relaxed from parallel spins. With the full k-points, and relaxed only where that promised a gain, this state lies 3.6 meV per Ni below the state without moments. Relaxing this order promised next to no gain, so its structure is the one to which the parallel start relaxed."]}}